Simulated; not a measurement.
{"formula": "Ba2Ga4Al", "space_group": "P2_1/m", "property": "Bader charges", "method": {"name": "r²SCAN, with Bader's analysis of the density", "program": "our DFT code", "known_error": "In our tests on over 100 crystals, our DFT code's and VASP's mean charges of an element differed by 0.01 e in the median, and by about 0.3 e at most, in perchlorates, where our DFT code's match a calculation with all the electrons."}, "notes": ["Sites are numbered by element in the order of the structure's list, and are given only where an element's atoms differ by 0.05 e or more.", "A Bader charge is not an oxidation state: in a salt it's usually smaller, and in an alloy it also counts how the atoms share the space.", "Our own script averages the atoms' charges, and gives any maximum of the density on a bond between two like atoms of a non-metal or metalloid to those atoms.", "Electrons between the atoms, as in an electride, count as an atom's unless the density has a maximum there."], "values": {"mean_charges_e": {"Ba": 1.14, "Ga": -0.66, "Al": 0.35}, "charges_of_unlike_sites_e": {"Ga1": -0.98, "Ga2": -0.54, "Ga3": -0.56}, "mean_basin_volumes_Å3": {"Ba": 27.4, "Ga": 25.7, "Al": 22.1}}, "structure": {"cell": {"a": 6.407, "b": 6.629, "c": 8.955, "beta": 109.1}, "sites": [["Ba", "2e", 0.1123, 0.25, 0.3938], ["Ba", "2e", 0.7486, 0.25, 0.974], ["Ga", "2e", 0.3002, 0.25, 0.0958], ["Ga", "2e", 0.708, 0.25, 0.5881], ["Ga", "4f", 0.4257, 0.5325, 0.689], ["Al", "2e", 0.1714, 0.25, 0.7802]], "relaxed_in": "r²SCAN", "starting_structure": "a calculated one from the Alexandria database"}, "ground_state": {"method": "r²SCAN", "program": "our DFT code", "energy_above_hull_meV_per_atom": 116, "magnetic_order": "none"}, "run_times": {"this_property": ["Our DFT code, r²SCAN single point with Bader charges (14 atoms, 240 k-points): 23 s on 16 vCPUs (Intel Xeon)."]}}